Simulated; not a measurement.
{"formula": "SrSbO2Te", "space_group": "Cmcm", "property": "orbital make-up of the electronic states", "method": {"name": "r²SCAN, with Löwdin's projections of the states", "program": "our DFT code", "known_error": "In our tests on 61 crystals, our DFT code and VASP agreed within 0.05 eV on a centre and 1 point on a share nine times in ten, but another choice of orbitals often changes a share by 10 to 60% of itself, and typically moves a centre by 0.1 eV, or by 0.3 for an early metal's d and 0.7 for a metal's p."}, "notes": ["Our DFT code projects the states on free atoms' orbitals, made orthogonal by Löwdin's method, and our own script averages over energy, so counts and shares are approximate.", "A shell's centre is the mean energy of the middle 80% of its filled states, over all its element's atoms, and its marks are the means around their 10% and 90% points. Its count includes its share of the bonds, so a formally empty shell has one too.", "What a shell has below the lowest energy that is counted, as in the 2s bands of N, O and F, is left out, so its count can be short.", "Energies are from the valence-band top, and states are counted down to −12 eV, or −17 for Sb 5s and Te 5s. A shell may have gaps between its marks, so its centre is a mean and needn't be a level. Weight in a distant band can pull a mark far out, and the centre too.", "The shares of the highest filled and the lowest empty state are means over any states that are degenerate with them. Those within 0.3 eV can differ, since a flatter band nearby can outweigh that state.", "The rest of the states lies in shells that aren't named, such as most elements' outer s, or in no orbital, as between the atoms. Most metals' empty p shells aren't projected on, so their neighbours' counts and shares take in part of that weight.", "The empty d shell of Sr is projected on for the shares, and not for the counts.", "The d shell of Sr is wide enough to take in part of the neighbours' states, so its weight in the filled states can be too high.", "These states are calculated without spin–orbit coupling, which would split Sb 5p and Te 5p, and could mix or swap the make-up of the band edges.", "The remaining notes are on the crystal's structure and ground state.", "Where the moments lie on non-metals, the gap in r²SCAN can be far narrower than a hybrid functional's.", "With spin–orbit coupling a gap in r²SCAN is usually too narrow, so it needn't be nearer the real one than the gap without.", "r²SCAN can choose the wrong magnetic order, or give one to a crystal that really has none."], "caution": "The crystal's structure or ground state is in some doubt; see the notes after the results.", "values": {"filled_shells": {"Sb 5s": {"electrons_per_atom": 1.5, "centre_eV": -6.96, "lower_mark_eV": -10.1, "upper_mark_eV": -0.8}, "Sb 5p": {"electrons_per_atom": 1.6, "centre_eV": -4.21, "lower_mark_eV": -6.1, "upper_mark_eV": -1.2}, "O 2p": {"electrons_per_atom": 5.1, "centre_eV": -3.81, "lower_mark_eV": -6.8, "upper_mark_eV": -2.0}, "Te 5s": {"electrons_per_atom": 1.9, "centre_eV": -10.19, "lower_mark_eV": -10.8, "upper_mark_eV": -9.3}, "Te 5p": {"electrons_per_atom": 4.6, "centre_eV": -1.5, "lower_mark_eV": -3.0, "upper_mark_eV": -0.5}}, "shares_within_0.3_eV_of_the_valence_band_top_percent": {"Te 5p": 71, "O 2p": 10, "Sb 5s": 7, "Sr 4d": 4, "Sb 5p": 4, "Te 5s": 1, "the rest": 2}, "shares_within_0.3_eV_of_the_conduction_band_bottom_percent": {"Te 5p": 88, "Sr 4d": 5, "O 2p": 2, "Sb 5s": 1, "Sb 5p": 1, "Te 5s": 1, "the rest": 2}, "shares_of_the_highest_filled_state_percent": {"Te 5p": 73, "O 2p": 10, "Sb 5s": 7, "Sb 5p": 4, "Sr 4d": 3, "Te 5s": 1, "the rest": 3}, "shares_of_the_lowest_empty_state_percent": {"Te 5p": 89, "Sr 4d": 6, "O 2p": 2, "Sb 5p": 1, "the rest": 3}}, "structure": {"cell": {"a": 5.575, "b": 15.137, "c": 5.409}, "sites": [["Sr", "4c", 0, 0.0962, 0.25], ["Sb", "4c", 0, 0.4367, 0.25], ["O", "8e", 0.2727, 0, 0], ["Te", "4c", 0, 0.7508, 0.25]], "relaxed_in": "r²SCAN", "starting_structure": "a calculated one from the Alexandria database"}, "ground_state": {"method": "r²SCAN", "program": "our DFT code", "energy_above_hull_meV_per_atom": 86, "magnetic_order": "antiferromagnetic"}, "notes_on_the_results": {"notes": ["The remaining notes are on the crystal's structure and ground state.", "In its magnetic order, a distortion strains the crystal by up to 0.2% and shifts atoms by up to 0.08 Å, which is averaged out in the structure that is given.", "The moments vanish in a run with spin–orbit coupling, so the magnetic order that is given may exist only without it."]}, "run_times": {"this_property": ["Our DFT code, r²SCAN single point with density of states, 2 runs (20 atoms, 108 k-points, 605-point k-mesh for the density of states, spin-polarised): 1.8 to 1.9 min each on 16 vCPUs (AMD EPYC).", "Of these, the runs added for the analysis of the shells (methods run: r²SCAN) used 30 vCPU-minutes.", "Of these, the runs added for the analysis of the band edges (methods run: r²SCAN) used 28 vCPU-minutes.", "A calculation may also rest on runs that weren't added for it."]}}